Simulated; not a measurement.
{"formula": "BiSI", "space_group": "Pnma", "property": "the gap, split-off energies, and Rashba and valley splittings of an insulator", "method": {"name": "a study of the band edges with spin–orbit coupling, starting from the crystal as relaxed in r²SCAN+rVV10", "program": "dft", "settings": {"functional": "r2SCAN"}, "run_in": "r²SCAN with spin–orbit coupling", "as_run": ["The DFT code calculated the crystal again in r²SCAN with spin–orbit coupling, self-consistently and with no atom moved."], "in_general": "The DFT code finds the band edges self-consistently with spin–orbit coupling, on the ground state's structure. A Rashba or other linear coefficient is half the slope at which the spins' branches part, from where time reversal joins them. In r²SCAN, split-off energies lie typically 5% under the measurements in Carrier and Wei (arXiv:cond-mat/0403409). One giant Rashba splitting matches Sakano's photoemission (arXiv:1205.3005). The gaps are too narrow. The DFT code gives the levels and spins. Our own scripts take their differences and slopes, and take the crystal field out of a split-off energy by Hopfield's model."}, "notes": ["The DFT code calculated the crystal again in r²SCAN with spin–orbit coupling, self-consistently and with no atom moved.", "The crystal has an inversion, which with time reversal keeps every level twofold, so no band's spins are split."], "structure": {"cell": {"a": 8.578, "b": 4.174, "c": 10.357}, "sites": [["Bi", "4c", 0.1298, 0.25, 0.1232], ["S", "4c", 0.3409, 0.25, 0.4521], ["I", "4c", 0.5094, 0.25, 0.8287]], "relaxed_in": "r²SCAN+rVV10", "starting_structure": "a measured one from the Crystallography Open Database"}, "values": {"band_gap_with_spin–orbit_coupling_in_r²SCAN_in_eV": 1.33, "split-off_energy_of_the_valence_edge_in_r²SCAN_in_eV": null, "spin_splitting_at_the_valence_edge_in_r²SCAN_in_meV": 0, "linear_coefficient_of_the_valence_edge's_spin_splitting_in_r²SCAN_in_eV_Å": 0, "share_of_Rashba's_pattern_in_the_valence_edge's_spins_in_r²SCAN_in_%": 0, "share_of_the_valence_edge's_spins_on_one_axis_in_r²SCAN_in_%": null, "overall_share_of_the_valence_edge's_spins_on_one_axis_in_r²SCAN_in_%": null, "split-off_energy_of_the_conduction_edge_in_r²SCAN_in_eV": null, "spin_splitting_at_the_conduction_edge_in_r²SCAN_in_meV": 0, "linear_coefficient_of_the_conduction_edge's_spin_splitting_in_r²SCAN_in_eV_Å": 0, "share_of_Rashba's_pattern_in_the_conduction_edge's_spins_in_r²SCAN_in_%": 0, "share_of_the_conduction_edge's_spins_on_one_axis_in_r²SCAN_in_%": null, "overall_share_of_the_conduction_edge's_spins_on_one_axis_in_r²SCAN_in_%": null, "valley_splitting_of_the_valence_edge_in_r²SCAN_in_meV": 0}, "notes_on_the_results": {"notes": ["Band gap with the coupling: 1.33 eV, indirect, from a point near k = (0, 0, 0.42) to a point near k = (0.17, 0, 0.33), against 2.10 eV without it. At the conduction edge's k-point the direct gap is only 26 meV wider. Here k is in the reciprocal axes of the conventional cell.", "Without the coupling, neither edge is a threefold level that lies clear of the other bands, so no split-off energy is given."]}, "run_times": {"this_calculation": ["r²SCAN single point, 2 runs (12 atoms): 9 s (36 k-points) and 15 s (120 k-points) on 4 vCPUs (AMD EPYC).", "r²SCAN single point with band energies, 2 runs (12 atoms, 36 k-points): 9 s (bands at 67 k-points) and 10 s (bands at 49 k-points) on 16 vCPUs (AMD EPYC).", "r²SCAN single point with band energies, 2 runs (12 atoms, 36 k-points): 12 s (bands at 34 k-points) and 12 s (bands at 20 k-points) on 4 vCPUs (AMD EPYC).", "r²SCAN+SOC single point with band energies (12 atoms, 36 k-points, with a search for the band edges over many further k-points): 14 s on 16 vCPUs (AMD EPYC).", "Together these used 12 vCPU-minutes."]}}